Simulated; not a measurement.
{"formula": "ZrAu3Al2", "space_group": "P6_3/mmc", "property": "orbital make-up of the electronic states", "method": {"name": "r²SCAN, with Löwdin's projections of the states", "program": "our DFT code", "known_error": "In our tests on 61 crystals, our DFT code and VASP agreed within 0.05 eV on a centre and 1 point on a share nine times in ten, but another choice of orbitals often changes a share by 10 to 60% of itself, and typically moves a centre by 0.1 eV, or by 0.3 for an early metal's d and 0.7 for a metal's p."}, "notes": ["Our DFT code projects the states on free atoms' orbitals, made orthogonal by Löwdin's method, and our own script averages over energy, so counts and shares are approximate.", "A shell's centre is the mean energy of the middle 80% of its filled states, over all its element's atoms, and its marks are the means around their 10% and 90% points. Its count includes its share of the bonds, so a formally empty shell has one too.", "Energies are from the Fermi level, and states are counted down to −12 eV, or −17 for Zr 4d and Al 3p. A shell may have gaps between its marks, so its centre is a mean and needn't be a level. Weight in a distant band can pull a mark far out, and the centre too.", "Densities of states are of both spins, and are converged to about 5%, except beside narrow peaks and in dips. Those at the Fermi level are averaged over about 0.1 eV, so beside a steep edge they take in its tail.", "The rest of the states lies in shells that aren't named, such as most elements' outer s, or in no orbital, as between the atoms. Most metals' empty p shells aren't projected on, so their neighbours' counts and shares take in part of that weight.", "These states are calculated without spin–orbit coupling, which would split Au 5d."], "structure": {"cell": {"a": 4.422, "c": 12.433}, "sites": [["Zr", "2b", 0, 0, 0.25], ["Au", "2a", 0, 0, 0], ["Au", "4f", "1/3", "2/3", 0.1344], ["Al", "4f", "1/3", "2/3", 0.5905]], "relaxed_in": "r²SCAN", "starting_structure": "a calculated one from the Alexandria database"}, "values": {"filled_shells": {"Zr 4d": {"electrons_per_atom": 3.2, "centre_eV": -2.53, "lower_mark_eV": -6.8, "upper_mark_eV": -0.3}, "Au 5d": {"electrons_per_atom": 9.6, "centre_eV": -5.77, "lower_mark_eV": -7.2, "upper_mark_eV": -4.0}, "Al 3p": {"electrons_per_atom": 2.5, "centre_eV": -4.16, "lower_mark_eV": -8.2, "upper_mark_eV": -0.8}}, "states_at_the_fermi_level_per_eV_per_atom": 0.44, "mean_states_per_eV_per_atom_in_ranges_from_the_fermi_level": {"−1.5 to 0 eV": 0.41, "−0.3 to 0 eV": 0.39, "0 to 0.3 eV": 0.38, "0 to 1.5 eV": 0.39}, "shares_at_the_fermi_level_percent": {"Zr 4d": 49, "Al 3p": 24, "Au 5d": 13, "the rest": 13}, "states_at_the_fermi_level_per_eV_per_atom_of_its_element": {"Zr 4d": 1.29, "Au 5d": 0.11, "Al 3p": 0.32}}, "ground_state": {"method": "r²SCAN", "program": "our DFT code", "energy_above_hull_meV_per_atom": 49, "magnetic_order": "none"}, "notes_on_the_results": {"notes": ["Within 1.5 eV of the Fermi level the density of states, per eV and atom and averaged over about 0.1 eV, is highest (0.78) at the upper end of that range. Within 1.5 eV of the Fermi level it is lowest (0.23) at +1.25 eV."]}, "run_times": {"this_property": ["Our DFT code, r²SCAN single point with density of states (12 atoms, 243 k-points, 1,734-point k-mesh for the density of states): 16 s on 16 vCPUs (AMD EPYC)."]}}